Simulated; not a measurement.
{"material": "amorphous SiO₂/largely crystalline HfO₂ with an oxide layer of Sm, at 10.9×10¹⁴ cations/cm²", "family": "thinner and thicker dipole layers between amorphous silica and largely crystalline hafnia", "design": {"dopant": "Sm", "codopant": null, "share": 50, "cations": 12}, "added_cations_1e14_per_cm2": {"Sm": 10.88}, "method": "Learned potentials made this structure. NEP89 quenched the two films, and PET-MAD relaxed them, and then, with every mass set to 25 u, melted the middle of the stack at 5000 K, held it at 3200 K for 4.5 ps, cooled it to 1400 K in 9 ps and then to 100 K, and relaxed it. r²SCAN in our DFT code at 500 eV (PAW, Γ point, dipole correction) then relaxed it for up to 12 steps, towards 0.12 eV/Å. Atoms tagged 0 stayed where the potentials put them, and those tagged 2 moved as one body. The undoped stacks' and crystalline oxides' values were calculated beforehand in our DFT code, with the same PAW files. A threshold shift is the vacuum step of a blank, which is the same stack with a layer of HfO₂, less this stack's. The learned potential is poor for open 4f shells, so it melted Y in place of Sm, and only the DFT relaxation tells the two apart. There Sm is trivalent, with its 4f electrons held in the core, so their levels are left out of the gap. The blank's layer has as many cations as this one. What HSE06 adds to the blank is taken from a blank with eight. No cell was tested for whether bonds still join the silica to the hafnia.", "check_against_measurements": "At this dose the method failed its check. With La, Al and Y, mean shifts from the blank were 0.37 V off, where predicting no shift gives 0.29, though the three came out in the measured order. From the stack with no layer, which wasn't the check's zero, they were 0.20 V off. The measured values were interpolated or scaled from other doses, and the other elements and quantities are unchecked at this one. No measured shift was compared for Sm.", "limits": "There is no silicon channel, gate metal or fixed charge, and the layer was put at the interface by hand. The potentials have no explicit long-range electrostatics. PET-MAD's energies favour large dipoles more than r²SCAN's do, so it probably exaggerates differences between layers. The slab's free faces can set its gap. The melt's height is fixed by an assumed volume for each oxide, which the added thickness mostly repeats.", "note": "This is one small glass. Its step scatters from glass to glass by 0.6 to 1.2 V, depending on the layer, so only the mean of many is a prediction. A state's shares are as our DFT code divides it among the atoms, and another division would give other shares.", "caution": "Some of these results are doubtful; see the notes after them.", "zero_of_the_shifts": "The blank only adds HfO₂ to HfO₂, which should shift nothing, yet its vacuum step lies 0.41 ± 0.05 V from that of the stack with no layer, for an unknown cause. So the zero of these shifts is unsure by about that much, and those from the blank were mostly more negative than the measured ones.", "threshold_shift_of_all_cells_V": {"mean": -0.687, "standard_error": 0.083, "cells": 125, "mean_from_the_stack_with_no_layer": -0.275}, "r2SCAN": {"vacuum_step_hafnia_less_silica_eV": -0.101, "slab_gap_eV": 3.847, "highest_filled_state_shares": {"O": 0.96, "Si": 0.0, "Hf": 0.04, "Sm": 0.0}, "lowest_empty_state_shares": {"O": 0.65, "Si": 0.15, "Hf": 0.02, "Sm": 0.18}, "threshold_shift_V": -1.626, "largest_force_left_eV_per_angstrom": 1.646, "dopants": {"Sm": {"effective_coordination_number": 5.29, "oxygen_bond_angstrom": 2.314, "share_of_its_oxygens_on_Si": 0.32, "share_of_its_oxygens_on_Hf": 0.54}}, "Si_O_Si_bridges": 42, "oxygens_on_one_Si": 12, "O_O_bonds": 0}, "structure_from_the_learned_potentials": {"cell_angstrom": [10.5, 10.5, 31.0], "elements": "O O O Si O Si Si Si Si O O O Si O O Si O O Si O Si O O Si O Si O Si O Si O O O O O Si O O Si O Si O O O O O O Si O O O O O O O Si O Si Si Si Si O Si O O O O O Si O O O O Hf O Hf Hf O O O O O O O O O Hf Hf O O O Hf O Hf O O O O Hf O Hf O O O Hf O Hf Hf O O O O Hf Hf Hf O Hf Hf O Hf O O O Hf Hf Hf O O O Hf O Hf O O O O O O O O Hf O O O O Sm O Sm O O Sm O Sm Sm Sm O O O Sm Sm O O O Sm Sm O O O Sm O O Sm O O", "tags": "101001111001011111000011000010001111110101010010000100011110101101010100221221221222211121211122222122112111212212211112111122121221112121111222111111111111111111111111111111", "positions_angstrom": [[5.817, 0.256, 12.543], [8.64, 5.703, 7.765], [2.135, 9.792, 9.434], [5.654, 4.928, 6.955], [6.681, 10.021, 9.065], [5.339, 0.36, 8.832], [1.686, 4.843, 9.499], [5.247, 0.331, 19.237], [9.582, 4.302, 10.978], [6.353, 4.644, 8.402], [8.553, 8.902, 7.647], [0.282, 0.476, 12.018], [1.719, 0.686, 8.746], [8.375, 10.361, 12.609], [7.306, 6.514, 15.229], [9.567, 9.993, 11.607], [4.769, 0.967, 10.231], [5.129, 3.379, 14.577], [2.967, 1.622, 6.177], [2.766, 3.223, 5.866], [8.082, 9.222, 9.144], [2.188, 3.916, 8.235], [8.162, 7.804, 10.089], [0.503, 2.021, 11.374], [8.873, 7.211, 5.618], [7.969, 4.474, 8.612], [9.904, 9.843, 5.606], [2.728, 4.519, 6.82], [2.769, 5.148, 10.656], [0.227, 0.651, 6.147], [0.451, 7.987, 6.987], [4.494, 1.259, 5.684], [6.688, 10.394, 19.775], [9.128, 10.134, 10.054], [8.205, 4.484, 10.171], [3.365, 8.764, 9.066], [1.25, 1.664, 9.972], [6.867, 10.224, 14.773], [8.563, 2.838, 6.224], [3.411, 1.295, 12.576], [8.208, 5.837, 6.194], [6.93, 4.764, 13.189], [2.876, 1.287, 7.771], [5.386, 2.865, 12.06], [8.455, 3.114, 7.838], [5.592, 3.574, 6.09], [3.672, 0.268, 15.278], [9.53, 8.482, 6.433], [0.432, 0.506, 7.762], [6.58, 5.996, 6.147], [1.726, 0.815, 5.485], [4.386, 9.714, 8.207], [4.114, 5.325, 7.081], [0.811, 6.047, 8.774], [7.326, 1.817, 5.809], [8.853, 7.238, 11.466], [7.35, 2.131, 13.65], [4.783, 1.31, 11.797], [7.19, 0.532, 13.44], [1.43, 6.865, 7.522], [6.253, 3.317, 13.435], [1.761, 5.754, 6.37], [6.856, 6.345, 13.705], [1.294, 2.719, 12.571], [8.563, 4.352, 5.538], [6.401, 6.538, 19.798], [5.712, 1.647, 7.922], [4.074, 8.145, 10.34], [5.797, 2.002, 6.351], [0.454, 4.048, 10.19], [2.737, 7.598, 8.152], [9.898, 2.016, 5.843], [8.092, 3.021, 23.702], [9.566, 10.02, 25.086], [10.405, 4.311, 16.964], [9.567, 3.02, 25.087], [1.728, 8.27, 23.983], [6.739, 8.053, 21.83], [0.361, 4.768, 25.454], [2.841, 6.52, 23.699], [1.597, 1.348, 21.705], [5.562, 6.522, 23.505], [8.42, 1.272, 25.515], [3.169, 4.77, 25.513], [8.09, 6.524, 23.703], [1.776, 9.879, 20.06], [5.603, 2.986, 21.337], [2.696, 8.078, 19.688], [0.361, 8.271, 25.457], [5.434, 0.67, 17.612], [5.561, 10.021, 23.506], [2.292, 1.292, 19.589], [9.595, 1.437, 21.592], [0.228, 6.37, 21.39], [0.315, 3.02, 23.498], [5.609, 1.27, 25.462], [2.843, 3.021, 23.698], [8.421, 8.273, 25.515], [4.315, 3.019, 25.089], [4.429, 1.481, 20.095], [6.978, 1.272, 23.99], [3.168, 1.271, 25.512], [9.428, 3.049, 19.594], [1.459, 6.392, 19.692], [6.98, 4.772, 23.989], [2.49, 5.637, 13.629], [5.333, 6.478, 21.456], [0.266, 10.172, 21.413], [0.312, 10.019, 23.5], [6.629, 4.723, 21.848], [0.313, 6.521, 23.5], [8.422, 4.773, 25.514], [7.663, 8.34, 20.088], [6.976, 8.272, 23.992], [1.73, 4.769, 23.983], [9.109, 9.809, 20.308], [2.877, 4.924, 19.355], [9.992, 2.424, 17.612], [4.306, 4.605, 20.697], [4.312, 10.02, 25.09], [9.514, 4.741, 21.528], [6.894, 1.518, 21.849], [1.535, 4.796, 21.86], [3.752, 9.742, 17.059], [1.729, 1.271, 23.983], [9.566, 6.521, 25.086], [4.268, 9.523, 19.109], [5.61, 4.77, 25.459], [1.714, 3.231, 19.739], [4.313, 6.519, 25.089], [5.564, 3.02, 23.505], [8.159, 1.379, 20.17], [9.143, 6.974, 20.186], [1.006, 8.244, 21.795], [3.168, 8.27, 25.511], [2.185, 8.696, 17.617], [0.36, 1.272, 25.454], [4.974, 8.432, 16.182], [3.767, 7.615, 21.241], [2.48, 2.967, 14.994], [0.244, 3.155, 21.332], [2.84, 10.021, 23.699], [8.089, 10.022, 23.702], [5.608, 8.27, 25.464], [0.172, 1.406, 15.994], [4.097, 2.413, 16.38], [7.822, 7.189, 12.683], [9.085, 6.452, 16.582], [3.246, 4.209, 17.466], [2.888, 1.088, 17.684], [4.794, 9.141, 14.107], [1.016, 9.526, 14.869], [0.426, 9.884, 16.975], [3.729, 6.793, 11.915], [1.086, 7.728, 13.78], [7.624, 5.396, 17.769], [8.376, 1.239, 17.897], [5.399, 6.98, 13.37], [7.984, 4.874, 19.878], [1.641, 0.985, 14.227], [3.018, 8.427, 13.09], [0.41, 6.542, 15.382], [7.003, 8.343, 18.168], [7.437, 10.017, 16.921], [5.833, 6.665, 17.591], [3.828, 6.623, 18.64], [9.212, 8.697, 16.779], [6.779, 2.943, 19.751], [3.153, 3.67, 13.007], [9.988, 8.404, 11.911], [9.501, 2.759, 11.535], [1.687, 4.858, 15.853], [9.707, 5.83, 11.606], [0.475, 1.059, 18.702]]}, "structure_after_r2SCAN": {"cell_angstrom": [10.5, 10.5, 31.0], "elements": "O O O Si O Si Si Si Si O O O Si O O Si O O Si O Si O O Si O Si O Si O Si O O O O O Si O O Si O Si O O O O O O Si O O O O O O O Si O Si Si Si Si O Si O O O O O Si O O O O Hf O Hf Hf O O O O O O O O O Hf Hf O O O Hf O Hf O O O O Hf O Hf O O O Hf O Hf Hf O O O O Hf Hf Hf O Hf Hf O Hf O O O Hf Hf Hf O O O Hf O Hf O O O O O O O O Hf O O O O Sm O Sm O O Sm O Sm Sm Sm O O O Sm Sm O O O Sm Sm O O O Sm O O Sm O O", "tags": "101001111001011111000011000010001111110101010010000100011110101101010100221221221222211121211122222122112111212212211112111122121221112121111222111111111111111111111111111111", "positions_angstrom": [[5.983, 0.238, 12.082], [8.64, 5.703, 7.765], [2.158, 9.784, 9.385], [5.654, 4.928, 6.955], [6.681, 10.021, 9.065], [5.329, 0.334, 8.77], [1.507, 4.735, 9.463], [4.607, -0.527, 18.925], [9.502, 4.191, 10.922], [6.353, 4.644, 8.402], [8.553, 8.902, 7.647], [0.288, 0.331, 12.007], [1.719, 0.686, 8.746], [8.447, 10.266, 12.708], [6.824, 6.362, 15.091], [9.548, 9.879, 11.62], [4.608, 0.982, 10.067], [5.073, 3.164, 14.615], [2.967, 1.622, 6.177], [2.766, 3.223, 5.866], [8.082, 9.222, 9.144], [2.188, 3.916, 8.235], [8.134, 7.77, 10.044], [0.509, 1.872, 11.411], [8.873, 7.211, 5.618], [7.969, 4.474, 8.612], [9.904, 9.843, 5.606], [2.728, 4.519, 6.82], [2.445, 4.905, 10.752], [0.227, 0.651, 6.147], [0.451, 7.987, 6.987], [4.494, 1.259, 5.684], [6.089, 9.536, 19.382], [9.106, 10.113, 10.078], [8.076, 4.35, 10.192], [3.407, 8.802, 8.98], [1.238, 1.628, 9.984], [6.513, 10.182, 14.476], [8.563, 2.838, 6.224], [3.537, 0.845, 12.553], [8.208, 5.837, 6.194], [6.702, 4.664, 13.068], [2.876, 1.287, 7.771], [5.212, 2.795, 12.033], [8.455, 3.114, 7.838], [5.592, 3.574, 6.09], [3.522, 0.198, 15.076], [9.53, 8.482, 6.433], [0.432, 0.506, 7.762], [6.58, 5.996, 6.147], [1.726, 0.815, 5.485], [4.402, 9.713, 8.057], [4.114, 5.325, 7.081], [0.811, 6.047, 8.774], [7.326, 1.817, 5.809], [8.79, 7.137, 11.421], [7.294, 2.063, 13.504], [4.763, 1.237, 11.642], [7.109, 0.463, 13.247], [1.43, 6.865, 7.522], [6.129, 3.198, 13.396], [1.761, 5.754, 6.37], [6.61, 6.259, 13.524], [1.376, 2.55, 12.538], [8.563, 4.352, 5.538], [5.715, 5.901, 19.368], [5.712, 1.647, 7.922], [4.211, 8.271, 10.24], [5.797, 2.002, 6.351], [0.149, 3.947, 9.831], [2.737, 7.598, 8.152], [9.898, 2.016, 5.843], [7.503, 2.28, 23.354], [8.976, 9.279, 24.739], [9.995, 3.851, 17.133], [8.978, 2.279, 24.739], [1.139, 7.529, 23.636], [6.176, 7.284, 21.484], [-0.228, 4.027, 25.106], [2.252, 5.779, 23.351], [1.035, 0.517, 21.378], [4.973, 5.781, 23.157], [7.831, 0.53, 25.167], [2.58, 4.029, 25.165], [7.501, 5.782, 23.355], [1.072, 9.132, 19.469], [5.024, 2.176, 21.004], [2.077, 7.293, 19.058], [-0.228, 7.53, 25.109], [4.807, 0.006, 17.392], [4.972, 9.279, 23.158], [1.727, 0.653, 19.328], [9.008, 0.654, 21.241], [-0.373, 5.685, 21.025], [-0.274, 2.278, 23.151], [5.02, 0.529, 25.114], [2.254, 2.279, 23.35], [7.832, 7.531, 25.168], [3.726, 2.278, 24.741], [3.824, 0.568, 19.88], [6.389, 0.53, 23.643], [2.579, 0.53, 25.164], [8.722, 2.33, 19.365], [0.731, 5.72, 19.271], [6.391, 4.03, 23.641], [2.388, 5.588, 13.972], [4.814, 5.68, 21.126], [-0.298, 9.42, 21.035], [-0.277, 9.278, 23.152], [6.105, 3.958, 21.485], [-0.276, 5.78, 23.152], [7.832, 4.032, 25.166], [7.069, 7.6, 19.72], [6.387, 7.531, 23.644], [1.141, 4.028, 23.636], [8.548, 9.052, 19.874], [2.263, 4.234, 19.446], [9.41, 1.922, 17.397], [3.781, 3.814, 20.602], [3.723, 9.279, 24.742], [8.942, 4.048, 21.203], [6.334, 0.728, 21.489], [0.997, 4.162, 21.445], [3.047, 9.203, 16.517], [1.14, 0.53, 23.635], [8.977, 5.78, 24.738], [3.702, 8.639, 18.598], [5.021, 4.028, 25.111], [1.07, 2.541, 19.604], [3.724, 5.778, 24.741], [4.975, 2.278, 23.157], [7.567, 0.589, 19.801], [8.56, 6.229, 19.742], [0.413, 7.538, 21.467], [2.579, 7.529, 25.163], [1.652, 7.848, 17.176], [-0.229, 0.53, 25.106], [4.615, 8.199, 15.779], [3.058, 6.399, 20.58], [2.307, 2.837, 15.116], [-0.444, 2.424, 21.031], [2.251, 9.28, 23.351], [7.5, 9.28, 23.354], [5.019, 7.529, 25.116], [-0.356, 0.97, 15.805], [4.004, 1.982, 16.476], [7.747, 7.02, 12.617], [8.571, 6.013, 16.554], [2.804, 3.191, 17.82], [2.207, 0.352, 17.401], [4.426, 9.275, 13.578], [1.487, 9.196, 15.167], [-0.088, 9.384, 17.018], [3.566, 6.706, 11.603], [0.902, 7.362, 13.993], [6.918, 4.569, 17.266], [7.831, 0.566, 17.594], [5.243, 6.953, 13.026], [7.33, 4.132, 19.465], [1.399, 0.871, 14.368], [2.656, 8.23, 12.726], [-0.087, 5.944, 15.319], [6.857, 7.414, 17.728], [6.817, 9.305, 16.523], [5.254, 6.031, 17.083], [2.974, 5.725, 17.916], [8.782, 8.298, 16.159], [6.1, 2.129, 19.361], [3.084, 3.691, 13.234], [9.911, 8.291, 11.899], [9.559, 2.702, 11.605], [1.464, 4.638, 16.267], [9.674, 5.733, 11.509], [-0.167, 0.588, 18.551]]}, "notes_on_the_results": {"known_limit": "Where our DFT code holds a lanthanide's 4f shell in the core, it uses pslibrary's PAW files with an added f projector. That projector was set by agreement with VASP, so a repeat in VASP isn't wholly independent. "}, "run_times": ["melt and quench of 2 cells with the learned potential PET-MAD, 64 runs (174 atoms): 2,109 to 6,602 s each on 4 vCPUs (AMD EPYC, Intel Xeon).", "r²SCAN relaxation in our DFT code, 126 runs (174 atoms): 210 to 1,578 s each on 16 vCPUs (AMD EPYC, Intel Xeon).", "HSE06 single point in our DFT code, 4 runs (174 atoms): 785 to 1,140 s each on 16 vCPUs (AMD EPYC, Intel Xeon)."]}